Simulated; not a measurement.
{"formula": "Na4Al3Si3O12Cl", "space_group": "P-43n", "property": "second-order optical susceptibility", "method": {"name": "r²SCAN perturbation theory to third order, for the electrons at low frequency with the ions held", "program": "The DFT code, with our own scripts for the figures over directions", "known_error": "In our tests on 17 crystals with gaps over 1.5 eV in r²SCAN, a main entry was typically 15% from the one measured with infrared light and at worst 3 times it, in NaNO₂, and small entries were far rougher."}, "notes": ["The response has local fields but no excitons, and keeps r²SCAN's own gap, which is about 5.4 eV on its k-mesh, though a mesh can miss the band edges.", "d is half of χ⁽²⁾, in Voigt's notation with x, y and z along a, b and c. Symmetry, and Kleinman's at low frequency, gives the entries that aren't listed, and all change sign in the inverted crystal.", "A powder's d is Kurtz and Perry's root mean square over orientations, which ignores phase matching. The largest d is a size, without its sign.", "Miller's ratio is the powder's d over the cube of the mean linear susceptibility.", "A direction in square brackets is a lattice vector's.", "The remaining notes are on the crystal's structure and ground state.", "The gap in r²SCAN is typically 20 to 30% too narrow, by our tests."], "caution": "The crystal's structure or ground state is in some doubt; see the notes after the results.", "structure": {"cell": {"a": 8.867}, "sites": [["Na", "8e", 0.1771, 0.1771, 0.1771], ["Al", "6c", 0.25, 0.5, 0], ["Si", "6d", 0.25, 0, 0.5], ["O", "24i", 0.0641, 0.3612, 0.649], ["Cl", "2a", 0, 0, 0]], "relaxed_in": "r²SCAN", "starting_structure": "a measured one from the Crystallography Open Database"}, "values": {"powder_d_pm_per_V": 0.25, "largest_d_with_pump_and_harmonic_polarised_alike_pm_per_V": 0.35, "light_polarised_for_that_d": "along [111]", "d_pm_per_V": {"d14": 0.3}, "refractive_index": 1.485, "miller_ratio_pm_per_V": 0.144}, "measured": ["Measured: refractive index 1.48 (sodalite, at 589 nm, mean index).", "Measured: refractive index 1.4837 (sodalite, at 589 nm, natural mineral, Bolivia).", "Measured: refractive index 1.48 (sodalite, at 589 nm, mineral)."], "ground_state": {"method": "r²SCAN", "program": "dft", "energy_above_hull_meV_per_atom": 0, "magnetic_order": "none"}, "notes_on_the_results": {"notes": ["The remaining notes are on the crystal's structure and ground state.", "Learned potentials relaxed some other structures of this formula and put them higher, and DFT didn't calculate them, so one may still be lower."]}, "run_times": {"this_property": ["r²SCAN DFPT Raman tensors and χ⁽²⁾ with their ground state (46 atoms, 2×2×2 k-mesh, 3×3×3 k-mesh for the density and further k-points of its own for the field's response): 1.8 min on 16 vCPUs (Intel Xeon)."]}}